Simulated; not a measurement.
{"formula": "Mg4HgS5", "space_group": "R3m", "property": "point defect", "of": {"defect": "N on S's site", "site": ["S", "3a", 0, 0, 0.1472]}, "method": {"name": "HSE06 supercell at one k-point, with the atoms held where r²SCAN left them after a search in PBEsol, and corrected for its size", "program": "VASP 6.6.1, with our DFT code for the band gap and the permittivities, and pydefect 0.10.1 for the correction", "known_error": "Only two deep acceptors' levels were checked, which were 0.06 and 0.13 eV deeper than measured; it binds localised holes less deeply than our study in r²SCAN, by up to 2 eV in the widest gaps."}, "notes": ["Only the nearest neighbours are listed, so longer bonds may be left out.", "The remaining notes are on the crystal's structure and ground state.", "The gap in r²SCAN is typically 20 to 30% too narrow, by our tests."], "caution": "Some of these results are doubtful; see the notes after them.", "values": {"host_band_gap_eV": 2.28, "stable_charges": null, "transition_levels": [{"charges": "+1/-1", "above_valence_band_eV": null, "below_conduction_band_eV": null}]}, "structure": {"cell": {"a": 4.044, "c": 49.432}, "sites": [["Mg", "3a", 0, 0, 0], ["Mg", "3a", 0, 0, 0.1969], ["Mg", "3a", 0, 0, 0.3988], ["Mg", "3a", 0, 0, 0.7978], ["Hg", "3a", 0, 0, 0.597], ["S", "3a", 0, 0, 0.1472], ["S", "3a", 0, 0, 0.3492], ["S", "3a", 0, 0, 0.5454], ["S", "3a", 0, 0, 0.7482], ["S", "3a", 0, 0, 0.9505]], "relaxed_in": "r²SCAN", "starting_structure": "a calculated one from the Alexandria database"}, "ground_state": {"method": "r²SCAN", "program": "our DFT code", "energy_above_hull_meV_per_atom": 38, "magnetic_order": "none"}, "notes_on_the_results": {"notes": ["Charges from +1 to −1 were calculated, in a supercell of 70 atoms whose images lie 10.7 Å apart. There, at one mean-value k-point, away from Γ, VASP relaxed twelve defect structures with PBEsol, and then, with r²SCAN, the best at each charge that the defect held. A relaxation stops, often at its first step in the second functional, once it is predicted to gain under 4 meV more in the first or 8 meV in the second, and that gain is counted. One that runs out of steps may have up to 50 meV left. The size correction (after Kumagai and Oba) uses a static permittivity of 7.3 to 8.7 by axis. Of three sites it is on the one that is lowest at a charge of −1, by 0.02 and 0.19 eV in PBEsol. Its other charges were started only there, and on another site its levels may differ. Of the five sites that S has, only three were calculated.", "VASP then ran HSE06 on three of the defect's structures and on the perfect cell, with the atoms held. Those are the states that were stable in r²SCAN or might become so, and the hybrid hasn't tested any other charge. The valence-band top is the perfect cell's highest level, moved by r²SCAN's step from its k-point to the true top, and the gap of 2.3 eV is HSE06's by our DFT code. These values leave out spin–orbit coupling, which narrows the ground state's gap by 0.03 eV.", "As the Fermi level rises through the gap, the defect's charge seems to go from +1 to −1. (+1/−1) isn't settled: at a charge of 0, the study in r²SCAN, with self-interaction taken out, traps its hole, and the hybrid binds it less than that study does, and by under 0.6 eV if at all, on a structure from that study. Whatever that state's energy, the charges +1 and −1 cross 0.30 eV above the valence-band top and 1.99 eV below the conduction-band bottom, so the acceptor level is at least that deep. The charge of +1 may not be stable at all, since the state at a charge of 0 may lie lower.", "Counting from the valence-band top, the study from r²SCAN's energies, in the same gap, has (0/−1) at 0.38 eV. That study's energy at a charge of 0 isn't plain r²SCAN's, whose self-interaction tends to spread a carrier. The trapped hole's energy is taken from its orbital, as calculated in the same structure without that carrier.", "At a charge of −1, it has 4 Mg at 2.00 to 2.04 Å, where S had 4 Mg at 2.46 Å. At a charge of +1, it has 1 S at 1.82 Å and 3 Mg at 2.10 Å, where S had 4 Mg at 2.46 Å (of which 1 Mg is now 4.34 Å away), and lies 1.2 Å off the site, and one S atom has moved 1.2 Å towards the defect's site.", "With self-interaction taken out, the study in r²SCAN traps a hole 0.38 eV from the valence-band top, at a charge of 0. Methods can differ by half an eV or more on such a carrier, even on one structure.", "These further numbers aren't settled. A state at a charge of 0 isn't counted, since a carrier is bound less than in r²SCAN with its self-interaction taken out. If it is counted, then by HSE06's own states, at +1, 0 and −1, the metastable (0/−1) lies 0.09 eV above the valence-band top.", "No starting structure put a second hole into the first one's distortion, so a state with two may lie lower than any here, which would deepen its level or add one."]}, "run_times": {"this_property": ["Our DFT code, r²SCAN single point (10 atoms, 49 k-points): 8 s on 4 vCPUs (AMD EPYC).", "Our DFT code, HSE06 single point (10 atoms, 49 k-points): 19 s on 16 vCPUs (Intel Xeon).", "Our DFT code, r²SCAN single point with band energies (10 atoms, 100 k-points, bands at 4 k-points): 6 s on 4 vCPUs (AMD EPYC).", "Our DFT code, r²SCAN DFPT Γ-point phonons, permittivity and Born charges with their ground state (10 atoms, 100 k-points, further k-points of its own for the field's response): 55 s on 16 vCPUs (AMD EPYC).", "pydefect, finite-size charge corrections, 20 runs: 2 to 5 s each on 4 vCPUs, summing to 55 s.", "Its runs, timed or not, include those on the perfect crystal, and the semilocal search for the defect's structures."]}}